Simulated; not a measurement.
{"material": "amorphous Ba₀.₇Sc₀.₃O₁.₁₅ on GaN", "family": "amorphous insulators on GaN and silicon carbide", "design": {"channel": "GaN", "host": "Ba", "guest": "Sc", "share": 0.3, "nitrogen": 0}, "what": "band alignment of amorphous Ba₀.₇Sc₀.₃O₁.₁₅ on GaN(0001)", "method": "The line-up is the mean of 10 stacks in r²SCAN, and the insulator's edges are the median of 6 vibrating cells in dielectric-dependent PBE0. All were quenched with the learned potential PET-MAD. The channel's edges are HSE06's, with spin–orbit coupling. The code is our DFT code, but for the channel's lattice and spin–orbit shift and the permittivity, which are VASP's. The interfaces are abrupt, with no interlayer. A stack has a gap if r²SCAN gives it over 0.3 eV at its one k-point. The others are averaged in, and the barriers are unsound if they are the majority. VASP is version 6.6.1, in our patched build r9 for the channel, and our patched build r10 for the permittivity. Stacks and cells of the glass are tested by their structures, with limits of our own, and those that fail are left out of the means. A stack fails if no chain of bonds leads through its insulator, if it holds a molecule of N₂, or if it partly crystallised. A cell of the glass fails for either of the last two reasons, and also counts as partly crystallised if neighbouring cations' bond-order vectors q₆ overlap by over 0.5 on average. One with a bond between two anions is also run in r²SCAN on 2×2×2 k-points, and fails unless it has a gap of at least 0.5 eV there. Any that fail several tests are counted under only one. The method's own check against measurements was made without these tests. PET-MAD gives forces in two ways, as the gradient of its energy and by a quicker direct prediction, which needn't agree with it. The glass alone was quenched with the gradient. The stacks, and the glasses in the method's own check against measurements, were quenched with the direct forces. On average, the middles of the stacks' films are 80% as dense as the glass. The optical permittivity is from r²SCAN in VASP.", "check_against_measurements": {"summary": "Barriers for holes were compared with 18 photoemission values from three groups, mostly of simple oxides on GaN. A change of insulator within one group's values was 0.63 eV off, against 1.03 eV for predicting no change, but among the metal oxides alone it was hardly better than predicting no change. Barriers for electrons failed the same check (1.6 eV off, no better than no change), and oxynitrides, the interface's own dipole and the other properties are unchecked.", "properties": {"barrier for holes": {"bar": "missed, with an error in a change of 0.63 eV, where 0.5 was allowed and predicting no change gives 1.03", "least_change_taken_as_resolved": "0.65 eV"}}, "failed": {"barrier for electrons": "an error in a change of 1.63 eV, against a bar of 0.50 and 1.60 for predicting no change"}}, "known_limit": "Against 12 measured cases on GaN and SiC, ten of this method's conduction edges were within about 0.8 eV, as often high as low. MgO's was about 3 eV too low, and that of an oxide of Al and Ti 1.5 eV too high. So a change in the barrier for electrons between insulators was no better than predicting none.", "caveats": ["By our own rule, a cell is partly crystallised if its cations' strongest Bragg peak is over half a perfect crystal's. Glassy ones have 0.15 to 0.4 of it, and some lie between.", "The hybrid's gaps of these glasses can miss those of real films by about 2 eV either way. Silica's is 9.9 eV against a measured 8.9 (Afanas'ev and Stesmans, 2000), and MgO's barriers on GaN are 2.3 eV for holes and 0.1 for electrons, against a measured 1.2 and 2.8 (Supardan and colleagues, 2019)."], "percent_of_stacks_with_a_gap": 100.0, "channel_gap_ev": 3.154, "values": {"electron_barrier_ev": 1.273, "hole_barrier_ev": 0.187, "insulator_gap_ev": 4.614, "density_g_cm3": 4.74, "optical_permittivity": 3.518}, "standard_errors_of_sampling": {"electron_barrier_ev": 0.2, "hole_barrier_ev": 0.122, "insulator_gap_ev": 0.189, "density_g_cm3": 0.024, "optical_permittivity": 0.02}, "tests_of_the_structures": {"stacks": {"calculated": 10, "passed": 10}, "cells_of_the_glass": {"calculated": 6, "passed": 6}}, "definitions": "The barrier for holes is the channel's valence edge less the insulator's, and that for electrons is the insulator's conduction edge less the channel's. By our own rule, the glass's valence edge passes over one filled level for every 20 anions, which in oxides usually puts it 0.2 to 0.7 eV under the highest, and with nitrogen can put it further. Its conduction edge passes over up to as many empty levels that are spread over fewer than ten atoms.", "run_times": ["r²SCAN and HSE06 on the channel's crystal in our DFT code (4 atoms): 11 s on 16 vCPUs (Intel Xeon).", "melt and quench of the insulator on the channel with PET-MAD, 10 runs (276 atoms): 623 to 1,453 s each on 16 vCPUs (AMD EPYC, Intel Xeon).", "r²SCAN relaxation of the stack in our DFT code, 10 runs (366 atoms): 510 to 2,183 s each on 16 vCPUs (AMD EPYC, Intel Xeon).", "melt, quench and vibrations of the glass with PET-MAD, on its energy's gradient, 6 runs (99 atoms): 2,671 to 3,011 s each on 4 vCPUs (AMD EPYC).", "r²SCAN relaxation of the glass in our DFT code, 6 runs (99 atoms): 139 to 672 s each on 16 vCPUs (AMD EPYC, Intel Xeon).", "levels of the glass in our DFT code, once with HSE06 and twice with dielectric-dependent PBE0, 6 runs (99 atoms): 360 to 432 s each on 16 vCPUs (AMD EPYC)."]}